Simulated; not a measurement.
{"formula": "Rb6Co3Cl14", "space_group": "P1", "property": "refractive index and optical absorption", "method": {"name": "r²SCAN+U+rVV10 by independent particles, moved to HSE06's gap, without excitons, local fields, phonons or spin–orbit coupling", "program": "dft", "known_error": "We have no test on magnets, and in our tests on 54 other crystals with direct gaps over 1.2 eV, it missed the refractive index measured below the gap by 3% on average."}, "notes": ["Those differ slightly, which adds to the error of any difference between the runs, and can by itself fail a check.", "HSE06 can hold up moments and open a false gap in a compound that is really a metal, as many with one d electron or a mixed valence are.", "The onsets share the error of HSE06's gap. In our tests on 44 magnetic insulators of 3d metals, HSE06 missed the measured gap, mostly an edge of absorption, by 0.7 eV on average, and was usually too wide.", "Coordinates of k are in the reciprocal axes of the conventional cell.", "The remaining notes are on the crystal's structure and ground state.", "In our tests on five chlorides and bromides, the gap in r²SCAN with a U was up to 1.5 eV too narrow.", "r²SCAN+U+rVV10 can choose the wrong magnetic order, or give one to a crystal that really has none.", "With a U, an order of the d orbitals can distort a crystal far more than it really does."], "caution": "Some of these results are doubtful; see the notes after them.", "values": {"refractive_index_at_long_wavelengths": 1.75, "electronic_permittivity": 3.05, "refractive_index_at_589_nm": 1.89, "refractive_index_at_589_nm_by_polarisation": {"nearly perpendicular to the bc plane": 1.84, "at 9° from c": 1.89, "at 22° from b": 1.94}, "birefringence_at_long_wavelengths": 0.048, "birefringence_at_589_nm": 0.099, "abbe_number": null, "onset_of_direct_absorption_at_1_per_μm_eV": 1.59, "onset_above_band_gap_eV": 0.43, "onset_of_direct_absorption_at_10_per_μm_eV": 3.04, "direct_absorption_at_589_nm_per_μm": 2.2, "efficiency_of_an_ideal_solar_cell_0.5_μm_thick_by_direct_absorption_percent": 17.1}, "structure": {"cell": {"a": 6.091, "b": 11.355, "c": 11.444, "alpha": 60.49, "beta": 89.45, "gamma": 89.57}, "sites": [["Rb", "1a", 0, 0, 0], ["Rb", "1a", 0.002, 0.484, 0.4109], ["Rb", "1a", 0.0118, 0.8932, 0.5122], ["Rb", "1a", 0.4586, 0.2648, 0.2721], ["Rb", "1a", 0.4619, 0.7576, 0.8718], ["Rb", "1a", 0.464, 0.3599, 0.7804], ["Co", "1a", 0.0294, 0.4606, 0.9767], ["Co", "1a", 0.5525, 0.7914, 0.3059], ["Co", "1a", 0.7221, 0.1262, 0.6412], ["Cl", "1a", 0.1417, 0.5973, 0.7593], ["Cl", "1a", 0.1434, 0.5444, 0.1113], ["Cl", "1a", 0.1469, 0.2428, 0.0551], ["Cl", "1a", 0.192, 0.7914, 0.301], ["Cl", "1a", 0.5023, 0.0531, 0.8446], ["Cl", "1a", 0.5021, 0.3254, 0.5167], ["Cl", "1a", 0.5034, 0.001, 0.5687], ["Cl", "1a", 0.6586, 0.459, 0.9781], ["Cl", "1a", 0.6613, 0.7133, 0.1762], ["Cl", "1a", 0.6621, 0.6658, 0.5123], ["Cl", "1a", 0.6685, 0.9954, 0.2408], ["Cl", "1a", 0.9414, 0.1969, 0.4394], ["Cl", "1a", 0.9418, 0.2527, 0.7115], ["Cl", "1a", 0.943, 0.9298, 0.7664]], "relaxed_in": "r²SCAN+U+rVV10 (U = 2.3 eV on Co)", "starting_structure": "a calculated one from the Alexandria database"}, "ground_state": {"method": "r²SCAN+U+rVV10", "program": "dft", "energy_above_hull_meV_per_atom": 57, "magnetic_order": "ferrimagnetic", "kind_of_order_is_decided_in_this_method": false}, "notes_on_the_results": {"notes": ["Every transition is moved up by 0.93 eV, which makes the least direct gap 1.59 eV, as in HSE06. The band gap in HSE06 is 1.16 eV, and without a phonon or the flip of a spin nothing is absorbed between the two.", "The transition across r²SCAN+U+rVV10's least direct gap, at the zone-boundary point k = (0, 0.5, 0), is forbidden or nearly so: its Kane energy 2|p|²/m is under 0.01 eV. No transition at that point up to 3.0 eV higher has a mean Kane energy of 1 eV.", "Some polarisation reaches 1 per μm at 1.59 eV, and at 1.95 eV all of them do, a spread of 0.36 eV. The first polarisation lies at 29° from b and the last at 42° from a, 67° apart. In between, the strongest absorption falls back to 0.90 per μm, at 1.90 eV.", "Up to 9 eV, the mean ε₂, smoothed by 0.1 eV, has 5 peaks, of which the lowest in energy and the most prominent are 1.1 at 3.1 eV, 0.89 at 4.2 eV, 1.7 at 4.8 eV and 0.96 at 6.2 eV.", "Light of 589 nm lies above the direct gap, so the index there is the real part of a complex one, which we haven't tested and which can change fast with the wavelength. The mean index rises by 0.0545 from 656 to 486 nm, for an Abbe number of 16.4, which doesn't count, since the crystal absorbs at or near those wavelengths.", "The mean indices, the absorption, its onsets and the efficiency are from n and k averaged over the three principal polarisations, whose permittivities are the eigenvalues of the complex tensor. The electronic permittivity is the mean of those eigenvalues in the static limit, and so needn't be the mean index squared. At 589 nm the three polarisations have indices of 1.85, 1.90 and 1.93, and coefficients 4πk/λ of 1.2, 2.2 and 3.1 per μm. The onsets that are given for single polarisations are for linear ones, which needn't be these. Where the polarisations differ much, a real film or powder can be far from their mean, depending on its grains' size and orientation.", "Sunlight (AM1.5G) offers 42.1 mA/cm² above the band gap of 1.16 eV, of which a film 500 nm thick on a mirror, with no reflection at its front, absorbs 21.9 by direct transitions. With only the radiative loss of a perfect absorber with that gap, a film's efficiency would be 17.1%. That is as uncertain as the absorption near the edge.", "The shift exceeds the gap that it corrects, so the strength of the absorption near the edge is uncertain. Where that absorption is strong, the index is uncertain too, even at long wavelengths. In a magnet one shift for all transitions is crude, and those within an ion's own shell, which colour many such crystals, are missing.", "The remaining notes are on the crystal's structure and ground state.", "The crystal's relaxation began in space group P3 with 23 atoms in the primitive cell, and didn't keep that symmetry.", "The magnetic order is undecided, since the lowest states are too close to rank with confidence."]}, "run_times": {"this_property": ["HSE06 single point with band energies (23 atoms, 12 k-points, bands at 4 k-points, spin-polarised): 2.9 min on 32 vCPUs (Intel Xeon).", "PBEsol+U single point (23 atoms, 8 k-points, spin-polarised): 1.7 min on 4 vCPUs (Intel Xeon).", "PBEsol+U single point, 4 runs (23 atoms, 8 k-points, spin-polarised): 17 to 36 s each on 16 vCPUs (Intel Xeon), summing to 1.7 min.", "PBEsol+U search for the lowest filling of the orbitals (23 atoms, 8 k-points, spin-polarised, light settings): 6.6 min on 4 vCPUs (Intel Xeon).", "PBEsol+U single point (23 atoms, 8 k-points, spin-polarised): 52 s on 16 vCPUs (Intel Xeon).", "HSE06 single point with band energies (23 atoms, 12 k-points, bands at 4 k-points, spin-polarised): 42 min on 32 vCPUs (Intel Xeon).", "r²SCAN+U+rVV10 single point with independent-particle optics, 2 runs (23 atoms, 96 k-points, spin-polarised): 7.0 min (1 k-point for the optics, 52 empty bands) and 2.9 h (136 empty bands, k·p interpolation between the k-points) on 16 vCPUs (Intel Xeon).", "Together these used 73 vCPU-hours."]}}